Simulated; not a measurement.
{"formula": "Mg3Ta2O8", "space_group": "Cmce", "property": "relaxed structure and formation energy", "method": {"name": "r²SCAN", "program": "dft", "known_error": "On oxides and halides in our tests, it missed measured formation enthalpies by 0.07 eV per atom and volumes by 1% on average. Its competing phases and elements may have used one too. Put on one zero, their energies agreed within 0.13 meV per atom in nine of ten, but about one magnetic run in fifty ended in another state."}, "notes": ["A learned potential took the relaxation's first steps, and DFT finished it. No distortion of lower symmetry was looked for, except any that an order of spins or orbitals brings, so the crystal may be unstable against one.", "The values with spin–orbit coupling rest on a further run, with no atom moved. All the others leave it out.", "The hull is built from a list of measured and predicted phases of these elements, in the same method. Most of those were relaxed by a learned potential and then loosely by DFT, which in a few left the potential's cell as it was.", "In our tests the cohesive energies of 22 transition metals missed by 0.4 eV per atom on average, and a compound carries its elements' errors in proportion.", "A label such as Mg1 counts that element's sites, in the structure's order.", "The formation energy is relative to hcp Mg, bcc Ta and O₂ molecules.", "In a wide-gap oxide of Ti, V, Nb, Ta, Mo or W, the gap in r²SCAN is typically 0 to 15% below the measured edge of absorption, by our tests."], "caution": "Some of these results are doubtful; see the notes after them.", "structure": {"cell": {"a": 6.126, "b": 11.873, "c": 8.571}, "sites": [["Mg", "4a", 0, 0, 0], ["Mg", "8e", 0.25, 0.1309, 0.25], ["Ta", "8f", 0, 0.1246, 0.6175], ["O", "8f", 0, 0.0003, 0.2428], ["O", "8f", 0, 0.2431, 0.232], ["O", "16g", 0.2421, 0.116, 0.4913]], "relaxed_in": "r²SCAN", "before_relaxation": {"source": "a guess, made by putting other elements into another crystal's structure, and relaxing or resizing it with learned potentials", "space_group": "Cmce", "cell": {"a": 6.149, "b": 11.872, "c": 8.543}, "sites": [["Mg", "4a", 0, 0, 0], ["Mg", "8e", 0.25, 0.132, 0.25], ["Ta", "8f", 0, 0.1239, 0.6183], ["O", "8f", 0, 0.0018, 0.2423], ["O", "8f", 0, 0.2436, 0.2328], ["O", "16g", 0.242, 0.1158, 0.4917]]}}, "values": {"formation_energy_eV_per_atom": -3.03, "energy_above_hull_meV_per_atom": 77, "cohesive_energy_eV_per_atom": 6.4, "band_gap_eV": 5.38, "gap_is_direct": true, "least_direct_gap_eV": 5.38, "density_g_per_cm3": 6.0, "volume_Å3_per_atom": 11.99, "magnetic_order": "none", "formation_energy_with_spin_orbit_eV_per_atom": -3.029, "band_gap_with_spin_orbit_eV": 5.38, "least_direct_gap_with_spin_orbit_eV": 5.38, "dimensions_of_bonding": 3, "is_polar": false, "nearest_neighbours_Å": {"Ta–O": 1.84, "Mg–O": 2.04}, "neighbours": {"Mg1": "6 O (2 at 2.08 and 4 at 2.10 Å) [MgO₆ octahedron, angles 82 to 98°]", "Mg2": "6 O (2 at 2.04, 2 at 2.08 and 2 at 2.18 Å) [MgO₆ octahedron, angles 86 to 98°]", "Ta": "4 O (2 at 1.84, 1 at 1.85 and 1 at 1.91 Å) [TaO₄ tetrahedron]", "O1": "1 Ta at 1.91 Å and 3 Mg (1 at 2.08 and 2 at 2.18 Å)", "O2": "1 Ta at 1.85 Å and 2 Mg at 2.04 Å", "O3": "1 Ta at 1.84 Å and 2 Mg at 2.08 and 2.10 Å"}, "shortest_distances_of_other_pairs_Å": {"Mg–Mg": 3.06, "Mg–Ta": 3.47, "Ta–Ta": 3.58}, "lowest_mixture_of_other_formulas": [{"formula": "Mg4Ta2O9", "space_group": "P-3c1", "share_of_atoms": 0.769, "formation_energy_eV_per_atom": -3.098, "structure_is_from": "the Materials Project"}, {"formula": "MgTa2O6", "space_group": "Pbcn", "share_of_atoms": 0.231, "formation_energy_eV_per_atom": -3.141, "structure_is_by_analogy": true}], "energy_above_that_mixture_meV_per_atom": 77}, "notes_on_the_results": {"notes": ["Through its 6 O, each Mg shares edges with 4 Mg, and corners with 6 Ta. Through its 4 O, Ta shares corners with 9 Mg.", "Another structure of this formula, one built by analogy with a form of Zn₃Ta₂O₈, in space group C2/c, lies 20 meV per atom below the crystal. That structure has a formation energy of −3.051 eV per atom and 12.3 Å³ per atom, and is listed with 26 atoms in its primitive cell. On its own mesh of k-points, that structure's gap is 5.1 eV in r²SCAN.", "The MgTa₂O₆ in the mixture lies 6 meV per atom below a measured form, which is in space group P4_2/mnm (COD 2002433).", "The relaxed crystal is itself among the listed phases, one built by analogy with a form of Mg₃V₂O₈.", "No moments survive from a start with parallel spins.", "The band gap is direct, at Γ."]}, "run_times": {"relaxation_and_ground_state": ["The learned potential PET-MAD, first guess at the structure, which DFT may not use (26 atoms): 12 s on 4 vCPUs (AMD EPYC).", "r²SCAN single point, 2 runs (26 atoms): 10 s (24 k-points) and 19 s (45 k-points, spin-polarised) on 4 vCPUs (AMD EPYC).", "r²SCAN single point (26 atoms, 144 k-points): 11 s on 16 vCPUs (AMD EPYC).", "r²SCAN relaxation (26 atoms, 45 k-points, 4 steps): 11 s on 16 vCPUs (AMD EPYC).", "r²SCAN single point with band energies (26 atoms, 45 k-points, bands at 45 k-points): 10 s on 16 vCPUs (AMD EPYC).", "r²SCAN single point with band energies (26 atoms, 45 k-points, bands at 4 k-points): 12 s on 4 vCPUs (AMD EPYC).", "r²SCAN+SOC single point with band energies (26 atoms, 24 k-points, bands at 10 k-points): 17 s on 16 vCPUs (AMD EPYC).", "Together these used 17 vCPU-minutes."]}}